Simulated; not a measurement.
{"material": "amorphous B₅₀H₂₃N₁₉Si₈ at 1.718 g/cm³", "family": "covalent amorphous films", "design": {"base": "B", "second": "N", "second_percent": 19, "third": "H", "third_percent": 23, "fourth": "Si", "fourth_percent": 8, "packing": 68}, "nominal_atomic_percent": {"B": 50.0, "H": 23.0, "N": 19.0, "Si": 8.0}, "method": "One cell of this glass, which learned potentials quenched from the melt and DFT then relaxed. One cell's values scatter about the glass's. Springs hindered gas molecules from forming while it was hot, and where there is Si they also hinder any O from bonding to C or H. The density is an input. So fast a quench leaves far more dangling bonds than a real film has, and the composition may really crystallise or unmix. VASP then calculated the cells in r²SCAN+rVV10 at one k-point, without spin. A cell counts as relaxed if no force is over 0.15 eV/Å. A learned potential proposes how the ions follow a strain or a field, and directions in which it slides are pinned. That can leave one cell's modulus a fifth too high. The moduli are Voigt's averages, an upper bound. Neighbours are counted within 0.4 Å of the sum of their covalent radii but not across four-membered rings, and their means are over the atoms other than hydrogen. The mean bond length averages each kind of bond's median, and leaves out bonds to hydrogen. The formation energy is from the elements' crystals and molecules, whose runs had their own cutoff and k-meshes, with no correction. The electrons' responses are plain r²SCAN's. The spectrum is of independent electrons on a finer mesh, with the empty bands raised by HSE06's shift. The index is at 633 nm, from ε∞ in a finite field, with that spectrum's dispersion. A defect's absorption can pull a cell's index below √ε∞.", "check_against_measurements": {"summary": "Against measurements on deposited films, at their measured densities, this method's mean error, and its root-mean-square error in a change, were: Young's modulus 15% high and 31% (9 cases, and 4 with no value); index 31% high and 76% (10 cases, and 7 with no value); dielectric constant κ 4% low and 23% (13 cases, and 1 with no value). Over amorphous materials of all sorts, they were 1% high and 2% for 50 bond lengths, and 1% high and 13% for 53 coordination numbers. The index did no better than predicting no change. No formation energy or thermal conductivity was compared.", "properties": {"Young's modulus": {"bar": "missed, with an error in a change of 31%, against a bar of 22% and 143% for predicting no change", "least_change_taken_as_resolved": "37%"}, "dielectric constant κ": {"bar": "missed, with an error in a change of 23%, against a bar of 15% and 40% for predicting no change", "least_change_taken_as_resolved": "27%"}, "mean bond length": {"bar": "missed, with an error in a change of 2.7% among films, against a bar of 2% and 22% for predicting no change", "least_change_taken_as_resolved": "4%"}, "mean coordination number": {"bar": "missed, with an error in a change of 13% (15% among films), against a bar of 10% and 69% for predicting no change", "least_change_taken_as_resolved": "17%"}}, "failed": {"refractive index": "an error in a change of 76%, against a bar of 3.5% and 18% for predicting no change"}}, "atoms_in_the_cell": {"B": 59, "H": 27, "N": 22, "Si": 10}, "density_g_per_cm3": 1.718, "youngs_modulus_gpa": 75.862, "mean_coordination": 4.231, "mean_bond_length_angstrom": 1.73, "formation_energy_ev_per_atom": -0.274, "pressure_gpa": 0.095, "bulk_modulus_gpa": 48.043, "shear_modulus_gpa": 30.668, "hse06_gap_between_levels_at_gamma_ev": 0.174, "failures": ["It gave no response to a field. Its gap in r²SCAN is under 0.25 eV, which is too narrow for a finite field."], "structure_from_the_learned_potential": {"cubic_cell_side_angstrom": 10.662, "positions_angstrom": {"B": [[2.554, 8.03, 5.379], [2.987, 8.288, 3.581], [5.352, 7.337, 10.22], [7.219, 2.848, 0.203], [10.084, 5.768, 7.522], [7.725, 6.399, 5.277], [10.072, 4.71, 4.859], [0.727, 3.945, 5.72], [0.739, 4.564, 7.379], [7.702, 10.14, 5.309], [2.426, 0.701, 8.742], [6.48, 1.195, 7.308], [6.9, 2.224, 5.919], [0.138, 9.567, 3.992], [5.334, 10.599, 6.911], [9.848, 4.31, 6.566], [9.274, 5.885, 5.902], [9.584, 9.028, 2.858], [8.852, 8.785, 1.394], [5.754, 0.94, 0.443], [10.499, 7.073, 6.452], [9.663, 2.524, 0.225], [6.004, 9.559, 5.623], [10.172, 6.799, 0.677], [4.831, 0.346, 5.235], [8.423, 9.977, 7.79], [5.861, 7.896, 5.428], [6.722, 9.351, 0.212], [1.927, 5.149, 6.163], [1.134, 6.277, 7.315], [7.747, 7.062, 0.072], [8.521, 7.811, 4.128], [10.204, 8.021, 4.069], [9.22, 0.835, 7.856], [4.824, 3.207, 0.549], [3.867, 5.463, 0.384], [2.827, 10.578, 1.074], [5.25, 1.703, 6.292], [1.597, 8.998, 4.532], [7.755, 1.007, 8.218], [9.658, 0.008, 3.543], [8.04, 0.89, 6.384], [6.995, 10.208, 6.971], [1.087, 5.246, 4.524], [8.786, 1.43, 3.346], [8.732, 4.801, 0.018], [5.912, 1.638, 4.627], [1.377, 6.744, 5.618], [9.066, 9.339, 4.589], [0.189, 0.756, 7.873], [6.32, 10.632, 4.249], [6.27, 5.086, 10.509], [10.485, 6.491, 4.773], [4.429, 9.88, 9.848], [3.719, 1.223, 1.719], [1.612, 4.894, 2.913], [4.259, 10.161, 8.107], [2.668, 1.309, 3.977], [7.63, 1.156, 4.652]], "H": [[6.183, 6.204, 6.743], [6.263, 10.209, 3.135], [2.016, 5.844, 2.287], [7.224, 3.353, 6.112], [2.382, 7.665, 2.768], [0.12, 5.092, 10.284], [1.738, 6.851, 8.181], [0.557, 7.271, 0.98], [10.236, 8.198, 6.689], [2.937, 6.206, 0.413], [1.084, 3.884, 8.303], [9.135, 3.446, 6.948], [1.092, 0.429, 2.105], [1.479, 1.422, 4.089], [3.587, 9.261, 3.214], [9.096, 9.007, 7.863], [9.48, 6.004, 8.526], [4.444, 8.012, 9.829], [7.188, 7.488, 7.066], [0.057, 0.574, 5.839], [2.425, 9.352, 10.128], [5.554, 2.336, 3.748], [3.096, 4.87, 6.253], [3.362, 8.197, 6.249], [4.371, 2.445, 6.607], [3.23, 1.412, 9.282], [1.036, 2.828, 5.479]], "N": [[7.035, 1.529, 0.667], [5.117, 5.945, 10.462], [8.981, 7.549, 0.632], [3.321, 0.477, 4.94], [2.906, 10.432, 7.726], [6.624, 7.93, 10.491], [0.409, 2.892, 0.442], [3.28, 2.024, 2.82], [5.635, 10.248, 10.622], [7.605, 5.653, 10.506], [4.627, 1.807, 0.731], [3.822, 4.146, 0.965], [6.695, 6.981, 6.331], [1.41, 0.174, 1.174], [0.756, 0.486, 6.568], [3.201, 9.796, 10.602], [6.077, 3.693, 0.014], [9.568, 1.092, 0.281], [1.039, 0.827, 9.073], [10.096, 5.355, 0.342], [8.55, 3.401, 0.036], [7.85, 9.716, 1.016]], "Si": [[6.874, 7.021, 3.312], [0.216, 4.072, 1.733], [4.489, 7.131, 4.262], [2.217, 10.393, 6.111], [8.344, 0.685, 1.416], [9.165, 3.496, 3.411], [0.585, 1.148, 0.059], [3.178, 3.781, 2.582], [7.153, 4.78, 3.972], [4.855, 4.91, 3.899]]}}, "structure_relaxed_by_dft": {"cubic_cell_side_angstrom": 10.662, "positions_angstrom": {"B": [[2.45, 8.279, 5.336], [2.911, 8.41, 3.518], [5.364, 7.112, 10.088], [7.306, 2.672, 0.371], [9.915, 6.054, 7.429], [7.531, 6.505, 5.188], [10.071, 4.88, 4.797], [0.694, 4.198, 5.76], [0.605, 4.891, 7.389], [7.726, 10.174, 5.268], [2.482, 0.626, 8.786], [6.515, 1.137, 7.402], [6.881, 2.249, 6.092], [0.046, 9.693, 3.831], [5.363, 10.538, 6.93], [9.775, 4.543, 6.512], [9.17, 6.074, 5.778], [9.732, 9.314, 2.49], [8.966, 8.654, 1.156], [5.86, 0.764, 0.601], [10.343, 7.35, 6.337], [9.73, 2.391, 0.284], [6.036, 9.574, 5.607], [10.256, 6.657, 0.493], [4.85, 0.365, 5.274], [8.426, 9.725, 8.063], [5.769, 7.919, 5.46], [6.713, 9.145, 0.079], [1.827, 5.478, 6.188], [0.953, 6.602, 7.273], [7.784, 6.893, 10.631], [8.771, 7.588, 4.743], [9.957, 8.172, 3.753], [9.276, 0.598, 7.82], [4.922, 3.052, 0.664], [3.916, 5.266, 0.3], [2.927, 10.474, 1.14], [5.241, 1.648, 6.421], [1.552, 9.202, 4.402], [7.708, 0.548, 8.218], [9.496, 0.147, 3.251], [8.059, 0.93, 6.487], [7.084, 10.118, 6.957], [1.076, 5.427, 4.497], [8.915, 1.686, 3.728], [8.786, 4.637, 10.661], [5.914, 1.718, 4.761], [1.245, 7.03, 5.543], [8.977, 9.341, 4.401], [0.242, 0.653, 7.898], [6.35, 0.061, 4.275], [6.339, 4.889, 10.504], [10.409, 6.685, 4.629], [4.461, 9.84, 9.88], [3.78, 1.12, 1.809], [1.664, 4.94, 2.919], [4.311, 10.082, 8.145], [2.692, 1.354, 4.054], [7.645, 1.271, 4.795]], "H": [[6.004, 6.132, 6.681], [6.265, 10.371, 3.135], [2.146, 5.807, 2.226], [7.16, 3.387, 6.309], [2.325, 7.734, 2.717], [0.174, 4.898, 10.173], [1.487, 7.253, 8.124], [0.65, 7.15, 0.73], [10.031, 8.48, 6.533], [2.967, 5.987, 0.244], [0.911, 4.236, 8.348], [9.043, 3.68, 6.861], [1.251, 0.488, 2.133], [1.528, 1.568, 4.253], [3.558, 9.336, 3.079], [8.935, 8.73, 8.452], [9.266, 6.28, 8.406], [4.448, 7.753, 9.67], [7.036, 7.365, 7.117], [0.115, 0.588, 5.84], [2.466, 9.266, 10.185], [5.524, 2.443, 3.912], [2.99, 5.276, 6.375], [3.287, 8.34, 6.191], [4.366, 2.348, 6.828], [3.277, 1.306, 9.379], [1.029, 3.074, 5.585]], "N": [[7.163, 1.352, 0.915], [5.168, 5.721, 10.379], [9.055, 7.387, 0.495], [3.352, 0.48, 4.972], [2.944, 10.368, 7.76], [6.638, 7.739, 10.339], [0.454, 2.769, 0.563], [3.292, 1.988, 2.872], [5.691, 10.138, 10.633], [7.662, 5.476, 10.455], [4.758, 1.659, 0.899], [3.881, 3.997, 0.994], [6.528, 6.937, 6.338], [1.506, 0.101, 1.222], [0.806, 0.496, 6.576], [3.27, 9.672, 10.661], [6.171, 3.504, 0.115], [9.664, 0.948, 0.225], [1.092, 0.788, 9.082], [10.171, 5.199, 0.239], [8.611, 3.24, 0.126], [7.88, 9.483, 0.813]], "Si": [[6.645, 7.014, 3.116], [0.28, 4.089, 1.713], [4.427, 7.24, 4.198], [2.279, 10.385, 6.151], [8.493, 0.324, 1.261], [9.196, 3.699, 3.39], [0.702, 1.062, 0.083], [3.183, 3.727, 2.59], [7.164, 4.893, 3.92], [4.859, 4.982, 3.905]]}}, "run_times": ["melt and quenches on learned NEPs in LAMMPS, and an anneal on PET-MAD-S 1.6, 6 runs (117 to 122 atoms): 3,498 to 6,698 s each on 4 vCPUs (AMD EPYC, Intel Xeon).", "r²SCAN+rVV10 relaxation in VASP, 5 runs (117 to 122 atoms): 390 to 1,374 s each on 16 vCPUs (AMD EPYC, Intel Xeon).", "r²SCAN response to a field in VASP, 2 runs (117 to 122 atoms): 561 to 624 s each on 16 vCPUs (Intel Xeon).", "r²SCAN+rVV10 force constants in VASP, 2 runs (117 to 122 atoms): 424 to 728 s each on 16 vCPUs (AMD EPYC, Intel Xeon).", "r²SCAN+rVV10 elastic constants in VASP, 5 runs (117 to 122 atoms): 727 to 1,345 s each on 16 vCPUs (AMD EPYC, Intel Xeon).", "HSE06 levels in VASP, 3 runs (117 to 122 atoms): 61 to 337 s each on 16 vCPUs (AMD EPYC, Intel Xeon).", "r²SCAN optical spectrum in VASP, 3 runs (117 to 122 atoms): 453 to 635 s each on 16 vCPUs (AMD EPYC).", "r²SCAN response to a field in VASP, with no result: 74 s on 16 vCPUs (AMD EPYC)."]}